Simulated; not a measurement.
{"formula": "Nb2Ru3Al", "space_group": "Cmmm", "property": "electric field gradients and quadrupole couplings", "method": {"name": "r²SCAN", "program": "dft", "known_error": "In our tests on 74 crystals, 83 quadrupole couplings of various elements lay typically 10% from the measured ones, and within 25% four times in five, though small ones can be far off."}, "notes": ["The gradients are for atoms at rest. Vzz is the tensor's principal value of largest size. A coupling is the size of eQVzz/h, for the isotope's tabulated quadrupole moment Q (Stone, IAEA, INDC(NDS)-0833, 2021). A site's number counts its element's sites in the structure's order."], "caution": "Some of these results are doubtful; see the notes after them.", "structure": {"cell": {"a": 4.365, "b": 13.218, "c": 3.11}, "sites": [["Nb", "4i", 0, 0.3364, 0], ["Ru", "2c", 0.5, 0, 0.5], ["Ru", "4j", 0, 0.1635, 0.5], ["Al", "2a", 0, 0, 0]], "relaxed_in": "r²SCAN", "starting_structure": "a calculated one from the Alexandria database"}, "values": {"sites": {"Nb": {"Vzz_1e21_V_per_m2": -1.4, "asymmetry": 0.22, "isotope": "93Nb", "quadrupole_coupling_size_MHz": 10.8, "highest_NQR_line_MHz": 1.8}, "Ru1": {"Vzz_1e21_V_per_m2": 3.48, "asymmetry": 0.69, "isotope": "101Ru", "quadrupole_coupling_size_MHz": 38.7, "highest_NQR_line_MHz": 10.8}, "Ru2": {"Vzz_1e21_V_per_m2": -2.23, "asymmetry": 0.88, "isotope": "101Ru", "quadrupole_coupling_size_MHz": 24.8, "highest_NQR_line_MHz": 6.69}, "Al": {"Vzz_1e21_V_per_m2": 0.96, "asymmetry": 0.02, "Vzz_axis": "along c", "isotope": "27Al", "quadrupole_coupling_size_MHz": 3.42, "highest_NQR_line_MHz": 1.03}}}, "ground_state": {"method": "r²SCAN", "program": "dft", "energy_above_hull_meV_per_atom": 86, "magnetic_order": "none"}, "notes_on_the_results": {"notes": ["By Löwdin's projections, Al's p orbital along the axis of Vzz holds 0.71 electrons, and the two across it 0.83 each on average. These counts move charge from anions to cations, so they compare only between sites with like neighbours, and to about 0.03 electron. In our tests an imbalance of under 0.2 electron followed the gradient poorly.", "At Nb, Ru1 and Ru2, a coarser mesh of k-points may change the gradient by up to a quarter, or by 0.04 × 10²¹ V/m² where it is small.", "Where the asymmetry is near 1, Vzz's sign and axis say little."]}, "run_times": {"this_property": ["r²SCAN single point with electric field gradients (6 atoms, 4,500 k-points): 23 s on 16 vCPUs (Intel Xeon).", "r²SCAN single point with electric field gradients (6 atoms, 2,112 k-points): 43 s on 4 vCPUs (Intel Xeon).", "r²SCAN single point (6 atoms, 972 k-points): 34 s on 4 vCPUs (Intel Xeon).", "Together these used 11 vCPU-minutes."]}}